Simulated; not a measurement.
{"formula": "NaInP2O7", "space_group": "C2", "property": "effective masses", "method": {"name": "r²SCAN without spin–orbit coupling or phonons, as the bare bands' conductivity masses, averaged over each edge's carriers at 300 K", "program": "The DFT code and BoltzTraP2 26.3.1", "known_error": "We have no test on bands as narrow as its holes', whose masses depend strongly on the functional, and whose real carriers often hop as small polarons, while in our tests the electrons' masses of 12 semiconductors were 8% off HSE06's."}, "notes": ["A carrier's mass is the harmonic mean over directions.", "The distance to the next band is the least at one k-point, among the states within 0.1 eV of the edge.", "Coordinates of k are in the reciprocal axes of the conventional cell.", "The remaining notes are on the crystal's structure and ground state.", "The gap in r²SCAN is typically 20 to 30% too narrow, by our tests."], "structure": {"cell": {"a": 6.787, "b": 8.615, "c": 4.601, "beta": 101.32}, "sites": [["Na", "2a", 0, 0, 0], ["In", "2a", 0, 0.6178, 0], ["P", "4c", 0.2063, 0.288, 0.4155], ["O", "2b", 0, 0.2286, 0.5], ["O", "4c", 0.1429, 0.7998, 0.2943], ["O", "4c", 0.1753, 0.4432, 0.2586], ["O", "4c", 0.2472, 0.657, 0.7831]], "relaxed_in": "r²SCAN", "starting_structure": "a calculated one from the Alexandria database"}, "values": {"electron_mass_mₑ": 0.48, "electron_masses_by_direction_mₑ": {"at 2° from [10−1]": 0.51, "across that direction": 0.47}, "electron_density_of_states_mass_mₑ": 0.47, "effective_density_of_conduction_states_at_300_K_per_cm3": 8.2e+18, "conduction_bottom_at": "Γ", "distance_to_the_next_conduction_band_eV": 3.88, "hole_mass_mₑ": 3.6, "hole_masses_by_direction_mₑ": {"at 10° from the normal to the ab plane": 1.9, "along b": 4.6, "at 10° from a": 12}, "hole_density_of_states_mass_mₑ": 4.3, "effective_density_of_valence_states_at_300_K_per_cm3": 2.2e+20, "valence_top_at": "zone-boundary point k = (0, 0, 0.5)", "distance_to_the_next_valence_band_eV": 0.19}, "ground_state": {"method": "r²SCAN", "program": "dft", "energy_above_hull_meV_per_atom": 9, "magnetic_order": "none"}, "notes_on_the_results": {"notes": ["The remaining notes are on the crystal's structure and ground state.", "The crystal lies 9 meV per atom above another structure of this formula, a measured one (COD 4000466) in space group P2_1/c."]}, "run_times": {"this_property": ["r²SCAN single point with band energies, 2 runs (11 atoms, 75 k-points): 19 s (bands at 114 k-points) and 29 s (bands at 129 k-points) on 4 vCPUs (Intel Xeon).", "r²SCAN single point with band energies, 3 runs (11 atoms, 75 k-points): from 10 s (bands at 320 k-points) to 17 s (bands at 303 k-points) on 16 vCPUs (Intel Xeon), summing to 39 s.", "BoltzTraP2, band interpolation and Boltzmann transport (11 atoms, 4 bands, 506 irreducible k-points): 7 s on 4 vCPUs (Intel Xeon).", "Together these used 14 vCPU-minutes."]}}